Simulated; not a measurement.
{"material": "amorphous SiO₂/largely crystalline HfO₂ with an oxide layer of 50% Ba and 50% La", "family": "dipole layers between amorphous silica and largely crystalline hafnia", "design": {"dopant": "Ba", "codopant": "La", "share": 50}, "added_cations_1e14_per_cm2": {"Ba": 3.63, "La": 3.63}, "method": "Learned potentials made this structure. NEP89 quenched the two films, and PET-MAD relaxed them, and then, with every mass set to 25 u, melted the middle of the stack at 5000 K, held it at 3200 K for 4.5 ps, cooled it to 1400 K in 9 ps and then to 100 K, and relaxed it. r²SCAN at 500 eV (PAW, Γ point, dipole correction) then relaxed it for up to 12 steps, towards 0.12 eV/Å. Atoms tagged 0 stayed where the potentials put them, and those tagged 2 moved as one body. The undoped stacks' and crystalline oxides' values were calculated beforehand in the DFT code, with the same PAW files. A threshold shift is the vacuum step of a blank, which is the same stack with a layer of HfO₂, less this stack's.", "check_against_measurements": "This method missed its check: for six elements, differences between mean shifts were 0.32 V off, where 0.25 was allowed and predicting no change gives 0.44. That supports a large change's direction, and not its size. The other quantities are unchecked. No measured shift was compared for Ba.", "limits": "There is no silicon channel, gate metal or fixed charge, and the layer was put at the interface by hand. The potentials have no explicit long-range electrostatics. PET-MAD's energies favour large dipoles more than r²SCAN's do, so it probably exaggerates differences between layers. The slab's free faces can set its gap. The melt's height is fixed by an assumed volume for each oxide, which the added thickness mostly repeats.", "note": "This is one small glass. Its step scatters from glass to glass by 0.6 to 1.2 V, depending on the layer, so only the mean of many is a prediction. A state's shares are as the DFT code divides it among the atoms, and another division would give other shares.", "zero_of_the_shifts": "The blank only adds HfO₂ to HfO₂, which should shift nothing, yet its vacuum step lies 0.26 ± 0.05 V from that of the stack with no layer, for an unknown cause. So the zero of these shifts is unsure by about that much, and those from the blank were mostly more negative than the measured ones.", "threshold_shift_of_all_cells_V": {"mean": -1.017, "standard_error": 0.071, "cells": 128, "mean_from_the_stack_with_no_layer": -0.752}, "r2SCAN": {"vacuum_step_hafnia_less_silica_eV": -0.954, "slab_gap_eV": 4.336, "highest_filled_state_shares": {"O": 0.95, "Si": 0.0, "Hf": 0.04, "Ba": 0.0, "La": 0.0}, "lowest_empty_state_shares": {"O": 0.39, "Si": 0.0, "Hf": 0.6, "Ba": 0.0, "La": 0.0}, "threshold_shift_V": -0.101, "largest_force_left_eV_per_angstrom": 0.227, "dopants": {"Ba": {"effective_coordination_number": 5.81, "oxygen_bond_angstrom": 2.754, "share_of_its_oxygens_on_Si": 0.68, "share_of_its_oxygens_on_Hf": 0.45}, "La": {"effective_coordination_number": 5.71, "oxygen_bond_angstrom": 2.42, "share_of_its_oxygens_on_Si": 0.67, "share_of_its_oxygens_on_Hf": 0.39}}, "Si_O_Si_bridges": 40, "oxygens_on_one_Si": 16, "O_O_bonds": 0}, "structure_from_the_learned_potentials": {"cell_angstrom": [10.5, 10.5, 30.0], "elements": "O Si O O O Si Si Si Si O O Si O O Si O O Si O O O Si O O O O O Si Si Si O O O O O Si O Si O Si O O O Si Si O O O Si Si O O Si O Si O O O O O O Si O O Si O O O O O O Si Hf O O Hf O Hf O Hf O O Hf O Hf O O O O O Hf Hf Hf O O Hf O O O Hf O Hf O Hf O O O O Hf Hf Hf Hf O Hf O O O Hf O O O O O Hf O Hf O O O O Hf O O O O Hf O O O O O Hf O O O O O O O O Ba O O Ba O O La La Ba La Ba La", "tags": "000101101000011110101101111000110100010111000001100111101000011001010111222211211122221111112221221122221111221112222112212122111112211121222211111111111111111111", "positions_angstrom": [[9.705, 2.914, 5.557], [5.353, 4.503, 6.968], [2.316, 9.972, 6.082], [3.289, 9.224, 15.118], [0.91, 6.389, 7.898], [7.622, 5.231, 16.178], [5.481, 8.732, 11.188], [0.956, 6.766, 6.299], [2.557, 8.398, 11.041], [6.154, 0.969, 8.164], [7.594, 1.298, 5.995], [10.492, 2.656, 8.708], [0.578, 3.699, 7.612], [9.022, 8.627, 10.087], [2.784, 9.784, 13.674], [1.649, 7.188, 10.392], [2.121, 9.838, 10.4], [9.18, 1.547, 6.334], [5.433, 10.181, 10.378], [6.654, 5.392, 6.589], [10.216, 0.3, 10.489], [10.419, 9.917, 13.903], [1.204, 1.643, 9.086], [1.376, 0.124, 13.862], [8.154, 4.017, 15.248], [6.067, 1.843, 16.505], [4.473, 4.126, 11.246], [7.882, 5.614, 7.594], [3.874, 9.891, 6.619], [2.011, 6.292, 9.084], [7.043, 6.518, 15.358], [6.629, 7.688, 10.541], [5.508, 2.968, 6.451], [1.939, 3.571, 14.119], [10.183, 0.298, 5.984], [0.75, 9.684, 6.547], [4.953, 0.424, 5.916], [8.061, 7.376, 9.834], [9.308, 1.839, 7.932], [1.962, 3.155, 15.708], [10.351, 8.986, 15.177], [0.535, 2.5, 16.097], [0.666, 5.363, 5.475], [6.073, 1.426, 6.598], [3.725, 6.947, 6.781], [9.153, 5.271, 6.75], [5.13, 4.514, 8.589], [2.591, 4.713, 9.488], [8.518, 4.465, 10.237], [10.303, 4.247, 6.291], [4.221, 5.457, 6.324], [9.872, 3.527, 9.96], [1.001, 0.088, 9.506], [10.093, 9.106, 12.516], [4.079, 3.846, 9.694], [3.804, 10.355, 8.183], [3.247, 2.03, 15.818], [2.442, 7.147, 5.845], [4.506, 8.368, 6.544], [0.769, 9.697, 8.181], [0.193, 8.203, 6.082], [9.303, 9.707, 11.229], [7.957, 10.378, 11.81], [7.91, 7.113, 8.245], [4.909, 0.551, 9.132], [2.444, 8.547, 12.652], [7.689, 4.542, 8.815], [4.227, 2.118, 9.573], [3.37, 6.848, 8.377], [4.082, 8.029, 10.709], [8.814, 6.088, 10.499], [7.819, 0.316, 13.378], [0.812, 6.467, 24.086], [0.803, 2.465, 22.518], [0.811, 4.99, 22.702], [4.31, 1.213, 24.098], [9.386, 0.019, 17.304], [4.769, 3.303, 16.5], [2.561, 5.317, 24.518], [0.852, 2.443, 20.434], [2.495, 6.312, 20.462], [6.221, 9.267, 16.872], [6.059, 3.876, 22.992], [6.062, 0.065, 24.525], [0.808, 1.21, 24.098], [7.808, 10.244, 22.704], [9.811, 1.155, 20.326], [2.575, 3.71, 20.795], [2.558, 8.799, 20.916], [9.678, 6.41, 20.451], [5.867, 4.876, 19.272], [4.07, 2.16, 20.291], [7.81, 6.466, 24.089], [4.306, 7.714, 22.511], [0.81, 10.245, 22.697], [9.644, 5.051, 18.919], [2.558, 2.507, 24.472], [7.805, 2.467, 22.512], [3.817, 0.423, 13.18], [9.342, 9.99, 19.267], [6.062, 7.756, 24.466], [7.809, 1.215, 24.096], [4.311, 10.241, 22.709], [2.56, 3.875, 22.996], [9.54, 3.697, 20.863], [6.293, 4.743, 17.144], [4.943, 0.777, 19.339], [4.35, 8.578, 18.672], [6.059, 9.128, 22.994], [9.559, 9.131, 22.982], [6.012, 9.722, 18.871], [2.429, 4.906, 18.936], [7.907, 4.012, 11.628], [4.31, 6.461, 24.093], [2.553, 7.759, 24.463], [9.552, 2.511, 24.474], [7.805, 7.716, 22.504], [0.881, 7.627, 20.298], [7.548, 0.652, 19.338], [9.561, 5.322, 24.516], [4.309, 4.99, 22.703], [6.123, 3.351, 20.674], [9.56, 7.762, 24.453], [4.136, 7.541, 20.365], [4.306, 2.463, 22.513], [2.558, 9.127, 22.988], [5.832, 6.311, 20.694], [4.232, 5.972, 18.682], [7.689, 5.646, 19.294], [6.086, 8.845, 20.781], [7.763, 7.303, 20.487], [9.561, 0.067, 24.514], [6.06, 5.315, 24.517], [9.466, 8.834, 20.937], [0.745, 3.642, 18.841], [8.022, 2.343, 20.334], [2.555, 0.065, 24.517], [0.889, 6.184, 18.568], [7.809, 4.994, 22.701], [0.812, 7.716, 22.5], [6.057, 2.508, 24.467], [9.558, 3.878, 22.997], [8.384, 3.245, 18.582], [0.558, 8.992, 18.854], [7.904, 8.498, 18.827], [4.921, 4.074, 14.671], [8.901, 5.77, 17.064], [5.624, 8.65, 12.759], [4.301, 3.429, 18.686], [9.394, 0.768, 13.83], [9.87, 3.343, 13.326], [2.32, 1.289, 19.834], [7.587, 9.648, 14.477], [4.504, 7.186, 16.414], [2.656, 4.305, 16.733], [6.737, 1.452, 13.608], [8.434, 8.347, 16.319], [5.426, 0.015, 15.048], [1.651, 10.459, 17.034], [8.487, 2.021, 16.635], [6.271, 5.768, 12.777], [3.922, 2.77, 13.065]]}, "structure_after_r2SCAN": {"cell_angstrom": [10.5, 10.5, 30.0], "elements": "O Si O O O Si Si Si Si O O Si O O Si O O Si O O O Si O O O O O Si Si Si O O O O O Si O Si O Si O O O Si Si O O O Si Si O O Si O Si O O O O O O Si O O Si O O O O O O Si Hf O O Hf O Hf O Hf O O Hf O Hf O O O O O Hf Hf Hf O O Hf O O O Hf O Hf O Hf O O O O Hf Hf Hf Hf O Hf O O O Hf O O O O O Hf O Hf O O O O Hf O O O O Hf O O O O O Hf O O O O O O O O Ba O O Ba O O La La Ba La Ba La", "tags": "000101101000011110101101111000110100010111000001100111101000011001010111222211211122221111112221221122221111221112222112212122111112211121222211111111111111111111", "positions_angstrom": [[9.705, 2.914, 5.557], [5.353, 4.503, 6.968], [2.316, 9.972, 6.082], [3.212, 9.179, 15.012], [0.91, 6.389, 7.898], [7.119, 5.131, 15.964], [5.475, 8.712, 11.146], [0.956, 6.766, 6.299], [2.583, 8.385, 10.98], [6.154, 0.969, 8.164], [7.594, 1.298, 5.995], [10.492, 2.656, 8.708], [0.578, 3.699, 7.612], [9.044, 8.616, 10.047], [2.714, 9.746, 13.585], [1.643, 7.189, 10.374], [2.188, 9.846, 10.358], [9.18, 1.547, 6.334], [5.442, 10.167, 10.355], [6.654, 5.392, 6.589], [10.282, 0.258, 10.53], [10.42, 9.721, 13.924], [1.204, 1.643, 9.086], [1.309, 0.031, 13.767], [7.575, 3.998, 14.92], [5.561, 1.67, 16.247], [4.346, 4.084, 11.222], [7.882, 5.614, 7.594], [3.874, 9.891, 6.619], [2.011, 6.292, 9.084], [6.584, 6.471, 15.218], [6.657, 7.684, 10.562], [5.508, 2.968, 6.451], [1.467, 3.626, 13.954], [10.183, 0.298, 5.984], [0.75, 9.684, 6.547], [4.953, 0.424, 5.916], [8.078, 7.361, 9.839], [9.308, 1.839, 7.932], [1.414, 3.237, 15.559], [10.359, 8.767, 15.176], [-0.097, 2.745, 15.837], [0.666, 5.363, 5.475], [6.073, 1.426, 6.598], [3.725, 6.947, 6.781], [9.153, 5.271, 6.75], [5.13, 4.514, 8.589], [2.564, 4.703, 9.439], [8.505, 4.458, 10.214], [10.303, 4.247, 6.291], [4.221, 5.457, 6.324], [9.864, 3.513, 9.965], [1.029, 0.08, 9.502], [10.065, 8.96, 12.499], [4.048, 3.826, 9.654], [3.804, 10.355, 8.183], [2.603, 2.056, 15.747], [2.442, 7.147, 5.845], [4.506, 8.368, 6.544], [0.769, 9.697, 8.181], [0.193, 8.203, 6.082], [9.342, 9.652, 11.221], [8.014, 10.39, 11.776], [7.91, 7.113, 8.245], [4.909, 0.551, 9.132], [2.429, 8.485, 12.581], [7.689, 4.542, 8.815], [4.199, 2.105, 9.531], [3.37, 6.848, 8.377], [4.098, 7.991, 10.636], [8.833, 6.066, 10.492], [7.925, 0.157, 13.381], [0.297, 6.286, 23.805], [0.288, 2.284, 22.237], [0.296, 4.81, 22.421], [3.794, 1.032, 23.818], [8.793, -0.117, 17.056], [4.306, 3.107, 16.272], [2.046, 5.136, 24.238], [0.358, 2.302, 20.162], [1.985, 6.163, 20.206], [5.858, 9.083, 16.641], [5.544, 3.696, 22.711], [5.546, -0.116, 24.244], [0.293, 1.029, 23.817], [7.292, 10.063, 22.423], [9.326, 1.025, 20.003], [2.092, 3.532, 20.52], [2.047, 8.65, 20.612], [9.148, 6.233, 20.223], [5.357, 4.725, 19.026], [3.588, 2.002, 19.998], [7.295, 6.285, 23.808], [3.791, 7.533, 22.23], [0.294, 10.064, 22.416], [9.127, 4.867, 18.7], [2.043, 2.326, 24.192], [7.29, 2.286, 22.232], [3.702, 0.417, 13.065], [8.842, 9.852, 18.997], [5.547, 7.575, 24.185], [7.294, 1.034, 23.816], [3.796, 10.06, 22.429], [2.045, 3.694, 22.716], [9.038, 3.537, 20.588], [5.784, 4.61, 16.891], [4.353, 0.619, 18.914], [3.821, 8.448, 18.364], [5.544, 8.947, 22.713], [9.044, 8.95, 22.702], [5.532, 9.563, 18.578], [1.918, 4.787, 18.661], [7.756, 3.964, 11.508], [3.795, 6.28, 23.813], [2.038, 7.578, 24.183], [9.037, 2.33, 24.194], [7.29, 7.535, 22.223], [0.345, 7.456, 20.03], [6.992, 0.44, 19.232], [9.046, 5.141, 24.235], [3.794, 4.809, 22.422], [5.592, 3.158, 20.399], [9.045, 7.581, 24.173], [3.636, 7.382, 20.082], [3.791, 2.282, 22.232], [2.043, 8.946, 22.708], [5.327, 6.135, 20.457], [3.746, 5.846, 18.452], [7.172, 5.494, 19.025], [5.546, 8.671, 20.481], [7.254, 7.139, 20.215], [9.046, -0.114, 24.233], [5.545, 5.134, 24.236], [8.971, 8.674, 20.664], [0.256, 3.493, 18.58], [7.511, 2.174, 20.057], [2.04, -0.116, 24.236], [0.341, 6.039, 18.344], [7.294, 4.813, 22.42], [0.297, 7.535, 22.219], [5.542, 2.327, 24.187], [9.043, 3.698, 22.717], [7.844, 3.074, 18.32], [0.027, 8.81, 18.56], [7.433, 8.324, 18.574], [4.439, 3.881, 14.434], [8.434, 5.578, 16.84], [5.512, 8.711, 12.717], [3.784, 3.286, 18.408], [9.44, 0.569, 13.894], [9.479, 3.218, 13.249], [1.822, 1.126, 19.573], [7.588, 9.377, 14.284], [4.075, 6.959, 16.109], [2.105, 4.41, 16.525], [7.005, 1.375, 13.794], [8.258, 8.141, 16.17], [5.392, -0.222, 14.747], [1.804, 10.177, 17.276], [8.11, 1.924, 16.278], [6.052, 5.498, 12.722], [3.307, 2.735, 12.872]]}, "run_times": ["melt and quench of 2 cells with the learned potential PET-MAD, 64 runs (162 atoms): 1,986 to 5,332 s each on 4 vCPUs (AMD EPYC, Intel Xeon).", "r²SCAN relaxation, 128 runs (162 atoms): 138 to 1,000 s each on 16 vCPUs (AMD EPYC, Intel Xeon).", "HSE06 single point, 4 runs (162 atoms): 457 to 751 s each on 16 vCPUs (AMD EPYC)."]}